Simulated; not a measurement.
{"formula": "Ti5GeSb2", "space_group": "I4/mcm", "property": "orbital make-up of the electronic states", "method": {"name": "r²SCAN, with Löwdin's projections of the states", "program": "our DFT code", "known_error": "In our tests on 61 crystals, our DFT code and VASP agreed within 0.05 eV on a centre and 1 point on a share nine times in ten, but another choice of orbitals often changes a share by 10 to 60% of itself, and typically moves a centre by 0.1 eV, or by 0.3 for an early metal's d and 0.7 for a metal's p."}, "notes": ["Our DFT code projects the states on free atoms' orbitals, made orthogonal by Löwdin's method, and our own script averages over energy, so counts and shares are approximate.", "A shell's centre is the mean energy of the middle 80% of its filled states, over all its element's atoms, and its marks are the means around their 10% and 90% points. Its count includes its share of the bonds, so a formally empty shell has one too.", "Energies are from the Fermi level, and states are counted down to −17 eV. A shell may have gaps between its marks, so its centre is a mean and needn't be a level. Weight in a distant band can pull a mark far out, and the centre too.", "Densities of states are of both spins, and are converged to about 5%, except beside narrow peaks and in dips. Those at the Fermi level are averaged over about 0.1 eV, so beside a steep edge they take in its tail.", "The rest of the states lies in shells that aren't named, such as most elements' outer s, or in no orbital, as between the atoms. Most metals' empty p shells aren't projected on, so their neighbours' counts and shares take in part of that weight.", "These states are calculated without spin–orbit coupling, which would split Sb 5p."], "structure": {"cell": {"a": 10.413, "c": 5.177}, "sites": [["Ti", "4b", 0, 0.5, 0.25], ["Ti", "16k", 0.0736, 0.214, 0], ["Ge", "4a", 0, 0, 0.25], ["Sb", "8h", 0.1639, 0.6639, 0]], "relaxed_in": "r²SCAN", "starting_structure": "a calculated one from the Materials Cloud three-dimensional crystals database, as copied in the data set Massive Atomic Diversity"}, "values": {"filled_shells": {"Ti 3d": {"electrons_per_atom": 3.1, "centre_eV": -1.56, "lower_mark_eV": -4.7, "upper_mark_eV": -0.3}, "Ge 4s": {"electrons_per_atom": 1.3, "centre_eV": -9.5, "lower_mark_eV": -11.7, "upper_mark_eV": -5.2}, "Ge 4p": {"electrons_per_atom": 3.2, "centre_eV": -3.66, "lower_mark_eV": null, "upper_mark_eV": -2.0}, "Sb 5s": {"electrons_per_atom": 1.5, "centre_eV": -10.51, "lower_mark_eV": -11.3, "upper_mark_eV": -8.3}, "Sb 5p": {"electrons_per_atom": 3.8, "centre_eV": -3.9, "lower_mark_eV": -5.6, "upper_mark_eV": -2.4}}, "states_at_the_fermi_level_per_eV_per_atom": 0.8, "mean_states_per_eV_per_atom_in_ranges_from_the_fermi_level": {"−1.5 to 0 eV": 0.9, "−0.3 to 0 eV": 0.7, "0 to 0.3 eV": 0.93, "0 to 1.5 eV": 0.93}, "shares_at_the_fermi_level_percent": {"Ti 3d": 89, "Sb 5p": 2, "Ge 4p": 1, "the rest": 7}, "states_at_the_fermi_level_per_eV_per_atom_of_its_element": {"Ti 3d": 1.15, "Ge 4s": 0.003, "Ge 4p": 0.092, "Sb 5s": 0.008, "Sb 5p": 0.068}}, "ground_state": {"method": "r²SCAN", "program": "our DFT code", "energy_above_hull_meV_per_atom": 0, "magnetic_order": "none"}, "notes_on_the_results": {"notes": ["Part of Ge 4p lies far down, among the s bands, which pull its lower mark down to −7.5 eV, so that isn't given as a value.", "Within 1.5 eV of the Fermi level the density of states, per eV and atom and averaged over about 0.1 eV, is highest (1.69) at +1.45 eV. Within 1.5 eV of the Fermi level it is lowest (0.30) at the lower end of that range."]}, "run_times": {"this_property": ["Our DFT code, r²SCAN single point with density of states (16 atoms, 8×8×8 k-mesh, 14×14×14 k-mesh for the density of states): 73 s on 16 vCPUs (Intel Xeon)."]}}